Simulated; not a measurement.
{"formula": "TiTa2AlC2", "space_group": "P6_3/mmc", "property": "optical response and colour of a metal", "method": {"name": "r²SCAN", "program": "dft", "known_error": "In our tests on 21 metals, its reflectance near 633 nm missed the measured one by 4 percentage points in the median, but by 19 to 28 in copper, TiN and AuAl₂, and in an earlier test by 38 in VN."}, "notes": ["The spectrum is that of independent particles, without local fields or spin–orbit coupling. The free electrons' damping isn't calculated, but taken as 0.1 eV. The transitions between bands are smeared by 0.1 eV, and their lifetimes, which would smooth peaks and dips, are left out.", "A reflectance is a flat surface's at normal incidence, and the colour is that of its mirror reflection in daylight. They and ε are means over polarisations. The film is free-standing and has that mean ε, and the sunlight is AM1.5G. The sphere is far smaller than the wavelength, and a value for a range is a mean over photon energy. The dip is the lowest clear local minimum from 390 to 750 nm, and its place is only rough.", "The lowest plasmon is taken as the first energy at which ε₁ rises through zero with an ε₂ under 2, or under 5 if that zero is sharp. The strongest peak of energy loss can lie far higher. Over 8 eV ε₁ often grazes zero, so the plasmon can be many eV wide, and another zero could have counted. Its energy hasn't been tested against measurement."], "values": {"unscreened_plasma_energy_of_free_electrons_eV": 3.87, "least_unscreened_plasma_energy_over_polarisations_eV": 2.33, "polarisation_of_plasmon_and_onset": "across c", "lowest_plasmon_eV": 22.18, "interband_onset_eV": null, "reflectance_percent": {"450 nm": 46, "550 nm": 51, "633 nm": 52, "650 nm": 53}, "permittivity_at_633_nm": {"ε1": 8.0, "ε2": 24}, "dip_in_reflectance": {"wavelength_nm": 440, "reflectance_percent": 45}, "interband_ε2": {"0.5 eV": 24, "0.75 eV": 21, "1 eV": 22, "1.25 eV": 22, "1.5 eV": 18, "2 eV": 23, "3 eV": 18, "5 eV": 10}, "colour_CIELAB": {"L*": 77, "a*": 0, "b*": 4, "C*": 4}, "sunlight_absorbed_by_an_opaque_piece_percent": 48, "daylight_through_a_10_nm_film_percent": 21, "width_of_hyperbolic_range_eV": 0.02, "absorption_of_a_small_sphere_in_water_um2_per_um3": {"400 to 700 nm": 11, "700 to 1350 nm": 4.8}, "mean_interband_ε2_from_800_to_2500_nm": 21}, "structure": {"cell": {"a": 3.082, "c": 18.835}, "sites": [["Ti", "2a", 0, 0, 0], ["Ta", "4f", "1/3", "2/3", 0.1317], ["Al", "2b", 0, 0, 0.25], ["C", "4f", "1/3", "2/3", 0.5677]], "relaxed_in": "r²SCAN", "starting_structure": "a calculated one from the Open Quantum Materials Database"}, "ground_state": {"method": "r²SCAN", "program": "dft", "energy_above_hull_meV_per_atom": 0, "magnetic_order": "none"}, "notes_on_the_results": {"notes": ["The free electrons' plasma energy is 3.87 eV (4.4 across c and 2.3 along c). The plasmon is given for light polarised across c, where the crystal conducts best. That polarisation's ε₁ first rises through zero at 0.99 eV, but with an ε₂ of 21 that is too damped to count as a plasmon. The lowest zero that is sharp, or has little loss, is the plasmon at 22.18 eV.", "Up to 8 eV, the mean ε₂ of the transitions between bands has a local peak of 25 at 1.9 eV. For light polarised across c, the ε₂ of the transitions between bands is already over 1 at 0.3 eV, the lowest energy that is looked at, so no onset is given. A clear window, in which it stays under 1 just above the plasmon, is looked for only where the plasmon lies under 5 eV.", "At 633 nm, depending on the polarisation, it reflects 51% across c and 55% along c, a contrast of 4 points.", "The absorption of a small sphere of it in water has no strong, clear peak between 0.5 and 5 eV, but rises to 51 μm² per μm³ by 5 eV. The sphere's plasmon needs ε₁ near −3.5 and a small ε₂.", "From 5.11 eV to 5.86 eV, ε₁ is negative for one polarisation and positive for another, and that is the widest of several such stretches. But to count as hyperbolic it has to be larger in size than ε₂ in both, and no such range is 0.05 eV wide. Within that stretch it comes nearest at 5.63 eV, where ε is 1.0 + 10i across c and −1.1 + 10i along c."]}, "run_times": {"this_property": ["r²SCAN single point with independent-particle optics (12 atoms, 588 k-points, 130 bands, k·p interpolation between the k-points): 86 s on 4 vCPUs (AMD EPYC)."]}}